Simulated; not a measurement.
{"formula": "Ga2ZrI6", "space_group": "R-3", "property": "lattice thermal conductivity", "of": {"temperature_K": 300}, "method": {"name": "the phonons' Boltzmann equation with three-phonon, four-phonon and isotope scattering, and wave-like tunnelling between branches, on forces from r²SCAN+rVV10", "program": "The DFT code, phono3py 4.13 and FourPhonon 1.3, with our own scripts for the force constants", "known_error": "In our test of r²SCAN+rVV10 near 300 K on 14 crystals of layers or chains, and none of molecules, it was typically a factor of 1.4 from the measured value, and mostly too high."}, "notes": ["The crystal is taken as perfectly ordered, and any mixing of its elements on one kind of site, as in a solid solution, would usually lower the conductivity, and greatly if their masses differ widely.", "The conductivity is a mean over directions, for the perfect lattice as it is at 0 K, whether or not that survives to this temperature.", "The force constants were fitted to the forces in 158 randomly displaced supercells, with Born charges found by perturbation theory with r²SCAN.", "Across weak bonds the value is the least sure: in three layered crystals, other random supercells moved it by 11 to 24%, and the ratio of the best direction to the worst by up to 37%.", "The strongest bonds set the cubic forces' share, which says little of a loosely held atom.", "The carriers' medians are weighted by the heat that each mode carries, and that of the free path needn't be the product of the other two. These medians follow whichever modes still carry the heat, so more scattering can raise them.", "The carriers' speed along a direction is only its part that way, and the figures that name no direction are of the mean.", "Branches are counted from the lowest at each wavevector.", "The phonons' mesh has 1,089 wavevectors, and a listed mode's share of the heat is that of all its equivalent wavevectors together. The modes nearest Γ also stand for the longer waves that the mesh misses, so their shares, and those of the lowest frequencies, depend on the mesh. The four-phonon rates are sampled at random, so the lifetime and share of a mode that is scattered mostly that way can be far off.", "Tunnelling between branches is in the conductivity, and is left out of the shares of the heat and of the medians.", "Wavevectors q are in the reciprocal axes of the conventional cell.", "The values leave out spin–orbit coupling.", "The remaining notes are on the crystal's structure and ground state.", "The gap of a halide in r²SCAN+rVV10 is typically 25 to 35% too narrow, by our tests."], "caution": "Some of these results are doubtful; see the notes after them.", "structure": {"cell": {"a": 7.708, "c": 19.737}, "sites": [["Ga", "6c", 0, 0, 0.3272], ["Zr", "3a", 0, 0, 0], ["I", "18f", -0.0179, 0.2943, 0.9157]], "relaxed_in": "r²SCAN+rVV10", "starting_structure": "a calculated one, made by putting other elements into a structure from the Materials Project or the Crystallography Open Database and relaxing it with the learned potential PET-OMat"}, "values": {"conductivity_W_per_m_K": 0.52, "conductivity_by_axis_W_per_m_K": {"a": 0.64, "b": 0.64, "c": 0.28}, "isotopically_pure_conductivity_W_per_m_K": 0.52, "conductivity_in_100_nm_grains_W_per_m_K": 0.45, "conductivity_by_axis_within_one_100_nm_grain_W_per_m_K": {"a": 0.56, "b": 0.56, "c": 0.23}, "frequency_below_which_heat_is_carried_in_100_nm_grains_cm-1": {"50%": 25, "90%": 69}, "percent_of_heat_by_the_lowest_three_branches_in_100_nm_grains": 60, "lattice_thermal_diffusivity_mm2_per_s": 0.48, "isochoric_heat_capacity_MJ_per_m3_K": 1.08, "heat_carriers": {"median_free_path_nm": 7.8, "median_speed_km_per_s": 1.1, "median_lifetime_ps": 6.4, "percent_of_heat_capacity_that_carries_half_the_heat": 1.8}, "heat_carriers_along_the_best_direction": {"median_speed_km_per_s": 0.86, "median_lifetime_ps": 5.6, "percent_of_heat_capacity_that_carries_half_the_heat": 1.4}, "heat_carriers_along_the_worst_direction": {"median_speed_km_per_s": 0.89, "median_lifetime_ps": 13, "percent_of_heat_capacity_that_carries_half_the_heat": 0.3}, "frequency_below_which_heat_is_carried_cm-1": {"50%": 21, "90%": 62}, "percent_of_heat_by_frequency_cm-1": {"0 to 10": 17, "10 to 20": 30, "20 to 30": 18, "30 to 40": 12, "40 to 50": 7, "50 to 60": 6, "60 to 70": 2, "70 to 80": 1, "80 to 90": 2, "90 to 100": 1, "over 100": 4}, "percent_of_heat_by_branch": {"1": 24, "2": 20, "3": 21, "4": 13, "5": 4, "6": 3, "7 to 27": 16}, "modes_that_carry_the_most_heat": [{"branch": 3, "at": "q = (1/11, 0, 0)", "equivalent_wavevectors": 6, "frequency_cm-1": 11, "speed_km_per_s": 2.5, "lifetime_ps": 32, "percent_of_heat": 4.8}, {"branch": 1, "at": "q = (1/11, 0, 0)", "equivalent_wavevectors": 6, "frequency_cm-1": 4, "speed_km_per_s": 0.98, "lifetime_ps": 120, "percent_of_heat": 3.0}, {"branch": 2, "at": "q = (1/11, 0, 0)", "equivalent_wavevectors": 6, "frequency_cm-1": 7, "speed_km_per_s": 1.6, "lifetime_ps": 39, "percent_of_heat": 2.4}, {"branch": 1, "at": "q = (0, 1/11, 1/3)", "equivalent_wavevectors": 6, "frequency_cm-1": 8, "speed_km_per_s": 1.4, "lifetime_ps": 42, "percent_of_heat": 2.2}, {"branch": 1, "at": "q = (1/11, 0, 1/3)", "equivalent_wavevectors": 6, "frequency_cm-1": 8, "speed_km_per_s": 1.4, "lifetime_ps": 38, "percent_of_heat": 2.1}, {"branch": 3, "at": "q = (0, 0, 1/3)", "equivalent_wavevectors": 2, "frequency_cm-1": 11, "speed_km_per_s": 1.9, "lifetime_ps": 46, "percent_of_heat": 2.0}, {"branch": 2, "at": "q = (0, 1/11, 1/3)", "equivalent_wavevectors": 6, "frequency_cm-1": 10, "speed_km_per_s": 1.4, "lifetime_ps": 30, "percent_of_heat": 1.6}, {"branch": 3, "at": "q = (1/11, 0, 1/3)", "equivalent_wavevectors": 6, "frequency_cm-1": 16, "speed_km_per_s": 2.1, "lifetime_ps": 13, "percent_of_heat": 1.6}], "heat_capacity_weighted_anharmonic_linewidth_percent_of_frequency": 4.3, "cubic_forces_at_classical_thermal_displacements_percent_of_harmonic": 23, "four_phonon_percent_of_heat_carrying_phonons_scattering": 16, "tunnelling_percent_of_conductivity": 18}, "ground_state": {"method": "r²SCAN+rVV10", "program": "dft", "energy_above_hull_meV_per_atom": 12, "magnetic_order": "none"}, "notes_on_the_results": {"notes": ["The conductivity would be 19% higher without four-phonon scattering, and unchanged in the relaxation-time approximation.", "Our own correction for the longest sound waves, which phono3py's mesh samples poorly, gives 8% of the conductivity.", "The grains' walls are taken to scatter every phonon. The conductivity in grains includes 0.10 W/(m K) of tunnelling, which was calculated again with the walls' scattering added to the modes' widths. The values by axis within one grain include tunnelling.", "Tunnelling isn't calculated again for the mean values without four-phonon scattering and with one isotope of each element, but is held at 0.10 W/(m K).", "By the fitted force constants, the lowest optical mode at Γ is 22 cm⁻¹, moving the atoms mostly perpendicular to c, with 80% of its kinetic energy on I and 20% on Ga; and the lowest mode of the waves that double the cell, at q = (0, 0, 3/2), is 15 cm⁻¹, moving the atoms mostly perpendicular to c, with 82% of its kinetic energy on I and 18% on Ga. Under 40 cm⁻¹ the fit can be off by tens of cm⁻¹, and can hide a weak instability. A mode can be low because its atoms are heavy, so these shares needn't show which atom is held most loosely.", "At 300 K its phonons are strongly damped. Heat then also shifts their frequencies, which is left out, and can change the value by a third or more.", "A separate calculation of its harmonic spectrum, by frozen waves, found no imaginary mode at its own wavevectors."]}, "run_times": {"this_property": ["Drawing of randomly displaced supercells: 1 s on 4 vCPUs (AMD EPYC).", "r²SCAN+rVV10 single point, 28 runs (27 atoms, 6 k-points): 26 to 49 s each on 4 vCPUs (Intel Xeon), summing to 20 min.", "r²SCAN+rVV10 single point, 134 runs: from 6 s (27 atoms, 2×2×2 k-mesh) to 66 s (45 atoms, 12 k-points) on 16 vCPUs, summing to 44 min.", "r²SCAN DFPT permittivity and Born charges with their ground state (9 atoms, 4×4×4 k-mesh, further k-points of its own for the field's response): 2.2 min on 16 vCPUs (Intel Xeon).", "phono3py and FourPhonon, phonon Boltzmann transport with three-phonon scattering and randomly sampled four-phonon processes, after a fit of force constants to given forces (9 atoms, 1,089 three-phonon q-points): 3.2 min on 16 vCPUs (AMD EPYC).", "Together these used 15 vCPU-hours."]}}